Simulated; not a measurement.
{"material": "amorphous SiO₂/largely crystalline HfO₂ with an oxide layer of Zr, at 10.9×10¹⁴ cations/cm²", "family": "thinner and thicker dipole layers between amorphous silica and largely crystalline hafnia", "design": {"dopant": "Zr", "codopant": null, "share": 50, "cations": 12}, "added_cations_1e14_per_cm2": {"Zr": 10.88}, "method": "Learned potentials made this structure. NEP89 quenched the two films, and PET-MAD relaxed them, and then, with every mass set to 25 u, melted the middle of the stack at 5000 K, held it at 3200 K for 4.5 ps, cooled it to 1400 K in 9 ps and then to 100 K, and relaxed it. r²SCAN at 500 eV (PAW, Γ point, dipole correction) then relaxed it for up to 12 steps, towards 0.12 eV/Å. Atoms tagged 0 stayed where the potentials put them, and those tagged 2 moved as one body. The undoped stacks' and crystalline oxides' values were calculated beforehand in the DFT code, with the same PAW files. A threshold shift is the vacuum step of a blank, which is the same stack with a layer of HfO₂, less this stack's. The blank's layer has as many cations as this one. What HSE06 adds to the blank is taken from a blank with eight. No cell was tested for whether bonds still join the silica to the hafnia.", "check_against_measurements": "At this dose the method failed its check. With La, Al and Y, mean shifts from the blank were 0.37 V off, where predicting no shift gives 0.29, though the three came out in the measured order. From the stack with no layer, which wasn't the check's zero, they were 0.20 V off. The measured values were interpolated or scaled from other doses, and the other elements and quantities are unchecked at this one. No measured shift was compared for Zr.", "limits": "There is no silicon channel, gate metal or fixed charge, and the layer was put at the interface by hand. The potentials have no explicit long-range electrostatics. PET-MAD's energies favour large dipoles more than r²SCAN's do, so it probably exaggerates differences between layers. The slab's free faces can set its gap. The melt's height is fixed by an assumed volume for each oxide, which the added thickness mostly repeats.", "note": "This is one small glass. Its step scatters from glass to glass by 0.6 to 1.2 V, depending on the layer, so only the mean of many is a prediction. A state's shares are as the DFT code divides it among the atoms, and another division would give other shares.", "zero_of_the_shifts": "The blank only adds HfO₂ to HfO₂, which should shift nothing, yet its vacuum step lies 0.41 ± 0.05 V from that of the stack with no layer, for an unknown cause. So the zero of these shifts is unsure by about that much, and those from the blank were mostly more negative than the measured ones. This layer's mean shift is negative from the blank and positive from the stack with no layer, so the calculation doesn't show which way it moves a threshold.", "threshold_shift_of_all_cells_V": {"mean": -0.118, "standard_error": 0.066, "cells": 128, "mean_from_the_stack_with_no_layer": 0.292}, "r2SCAN": {"vacuum_step_hafnia_less_silica_eV": -0.873, "slab_gap_eV": 3.705, "highest_filled_state_shares": {"O": 0.96, "Si": 0.0, "Hf": 0.04, "Zr": 0.0}, "lowest_empty_state_shares": {"O": 0.35, "Si": 0.0, "Hf": 0.21, "Zr": 0.44}, "threshold_shift_V": -0.966, "largest_force_left_eV_per_angstrom": 0.114, "dopants": {"Zr": {"effective_coordination_number": 5.46, "oxygen_bond_angstrom": 2.095, "share_of_its_oxygens_on_Si": 0.32, "share_of_its_oxygens_on_Hf": 0.66}}, "Si_O_Si_bridges": 40, "oxygens_on_one_Si": 16, "O_O_bonds": 0}, "structure_from_the_learned_potentials": {"cell_angstrom": [10.5, 10.5, 31.0], "elements": "O O O O O Si Si O O O O O O O Si O O Si O O O Si Si Si Si O O Si O O O Si O Si O O O O O O O Si O O O Si O Si O O Si Si O O Si O Si O O Si Si O O O Si O Si O O Si O Si O O O O Hf Hf O Hf Hf O O O O O O O O Hf O O Hf Hf O Hf O Hf Hf O O O Hf O Hf Hf O Hf O Hf O O O O Hf O Hf Hf O Hf O Hf O Hf O O O O O O O O O O O O O O O Hf Hf Hf O O O Zr Zr O O O O Zr O O O Zr Zr O Zr O O Zr O O Zr O O O O O Zr O O Zr Zr O O Zr O O", "tags": "000100001100000111100001011101001111100100100110101111101101001110011110211212212211111222212122211111211222112122121222111211122212112221212112111111111111111111111111111111111111", "positions_angstrom": [[8.595, 2.858, 5.423], [7.49, 2.323, 7.733], [4.572, 2.184, 8.017], [4.892, 4.479, 12.346], [8.938, 7.068, 8.674], [7.246, 3.088, 6.324], [4.482, 1.883, 6.428], [7.182, 4.684, 6.606], [7.385, 3.521, 11.846], [3.074, 1.201, 9.727], [0.291, 10.341, 8.087], [3.583, 8.041, 5.971], [9.866, 8.601, 6.381], [5.073, 6.066, 6.535], [10.054, 2.414, 6.025], [9.821, 4.929, 11.8], [1.898, 5.303, 12.33], [3.998, 2.596, 9.505], [5.246, 2.53, 10.566], [5.875, 2.416, 5.744], [7.478, 7.368, 6.573], [3.532, 6.531, 6.575], [8.811, 2.454, 8.655], [4.162, 7.553, 14.589], [6.568, 6.095, 7.11], [8.786, 3.742, 9.632], [3.403, 4.155, 9.788], [5.776, 3.19, 11.973], [2.935, 6.519, 8.096], [4.007, 4.104, 15.375], [10.207, 0.818, 5.687], [3.209, 9.513, 6.559], [7.756, 7.595, 15.164], [0.512, 9.018, 11.419], [1.691, 9.553, 10.471], [8.44, 0.614, 12.371], [8.994, 1.142, 9.571], [2.65, 5.409, 5.761], [6.499, 6.269, 8.731], [5.832, 9.62, 12.754], [4.184, 0.282, 6.183], [2.167, 3.931, 6.302], [1.095, 5.735, 9.901], [8.343, 9.506, 8.2], [10.048, 2.59, 7.635], [7.593, 6.97, 9.666], [5.48, 2.107, 13.181], [9.527, 10.202, 9.097], [7.775, 5.915, 10.85], [0.786, 3.398, 5.599], [6.798, 6.238, 14.923], [4.012, 1.6, 13.706], [9.697, 9.383, 10.49], [4.171, 9.432, 10.703], [0.681, 5.834, 11.48], [2.064, 4.099, 7.937], [3.043, 10.05, 9.681], [3.906, 1.258, 15.31], [1.741, 9.798, 5.963], [8.418, 4.465, 11.022], [8.673, 8.107, 7.405], [3.147, 9.31, 8.161], [0.479, 7.43, 11.715], [3.651, 8.363, 13.265], [4.295, 9.543, 12.337], [3.262, 2.797, 5.898], [2.335, 5.307, 9.007], [7.059, 8.368, 10.19], [4.667, 8.293, 15.948], [7.445, 2.08, 16.052], [8.459, 8.073, 12.714], [0.245, 10.005, 6.497], [4.1, 2.623, 25.51], [6.987, 4.421, 18.564], [1.888, 4.266, 20.134], [1.659, 2.622, 25.571], [2.21, 9.696, 19.345], [2.808, 4.371, 25.145], [9.308, 7.871, 23.556], [9.752, 8.131, 14.162], [0.22, 6.121, 24.046], [9.349, 9.626, 25.507], [2.779, 7.133, 20.716], [2.552, 7.796, 18.117], [8.508, 7.354, 17.75], [5.396, 6.115, 21.859], [3.816, 2.628, 17.586], [9.348, 2.626, 25.509], [6.907, 2.623, 25.564], [2.807, 0.871, 25.144], [6.588, 0.874, 23.746], [0.405, 6.198, 18.168], [8.054, 4.373, 25.138], [9.236, 4.544, 21.435], [1.658, 9.62, 25.57], [0.221, 2.623, 24.041], [9.311, 0.88, 23.553], [10.228, 1.003, 17.139], [6.379, 9.998, 20.154], [0.436, 8.387, 19.83], [0.724, 1.367, 15.446], [10.494, 9.643, 21.98], [2.807, 7.87, 25.147], [8.962, 9.856, 17.691], [2.353, 5.905, 19.152], [5.469, 6.124, 24.036], [6.584, 4.374, 23.747], [8.055, 7.872, 25.139], [9.569, 1.378, 19.522], [7.688, 2.528, 19.4], [4.06, 0.874, 23.559], [10.444, 6.12, 21.906], [6.908, 6.124, 25.562], [4.101, 9.626, 25.516], [9.629, 7.911, 21.309], [4.059, 7.877, 23.56], [4.417, 7.862, 21.461], [8.057, 0.874, 25.136], [1.336, 0.872, 23.755], [0.223, 9.621, 24.04], [8.347, 6.306, 20.447], [4.871, 4.428, 17.115], [6.167, 9.463, 17.968], [5.47, 2.623, 24.038], [4.547, 5.813, 18.775], [9.638, 4.808, 16.302], [6.215, 5.819, 16.394], [1.334, 4.374, 23.759], [1.66, 6.121, 25.577], [4.103, 6.124, 25.513], [4.138, 9.307, 19.923], [6.908, 9.624, 25.564], [0.936, 10.077, 17.824], [7.4, 1.193, 21.008], [9.305, 4.379, 23.554], [4.056, 4.377, 23.557], [9.349, 6.122, 25.518], [7.354, 3.919, 21.03], [1.336, 7.868, 23.758], [9.284, 0.661, 21.418], [5.469, 9.624, 24.041], [10.342, 8.292, 17.887], [10.24, 2.646, 21.736], [6.585, 7.874, 23.748], [3.581, 10.18, 17.78], [1.181, 5.961, 16.04], [7.534, 9.458, 11.797], [8.474, 2.383, 14.856], [3.511, 0.38, 12.786], [5.424, 6.624, 14.08], [2.902, 6.53, 14.849], [4.933, 0.976, 17.185], [5.93, 7.72, 19.856], [5.546, 9.568, 21.921], [10.291, 2.795, 13.124], [3.34, 4.729, 13.545], [4.545, 8.153, 18.031], [2.608, 5.009, 17.264], [0.91, 2.616, 19.789], [9.553, 3.985, 19.463], [7.709, 5.127, 14.215], [7.58, 9.194, 16.456], [8.237, 9.319, 20.722], [1.002, 2.465, 17.747], [9.788, 1.033, 13.7], [1.823, 0.902, 20.221], [6.144, 2.918, 16.436], [8.42, 2.143, 17.388], [6.091, 1.34, 18.937], [10.399, 6.22, 14.198], [9.59, 4.311, 14.207], [0.386, 7.905, 15.998], [2.858, 2.732, 13.582], [8.889, 5.382, 17.978], [6.378, 5.717, 20.154], [1.282, 4.204, 15.013], [6.758, 0.572, 15.972], [2.336, 2.737, 15.974], [0.323, 9.631, 12.928], [9.112, 9.925, 15.111]]}, "structure_after_r2SCAN": {"cell_angstrom": [10.5, 10.5, 31.0], "elements": "O O O O O Si Si O O O O O O O Si O O Si O O O Si Si Si Si O O Si O O O Si O Si O O O O O O O Si O O O Si O Si O O Si Si O O Si O Si O O Si Si O O O Si O Si O O Si O Si O O O O Hf Hf O Hf Hf O O O O O O O O Hf O O Hf Hf O Hf O Hf Hf O O O Hf O Hf Hf O Hf O Hf O O O O Hf O Hf Hf O Hf O Hf O Hf O O O O O O O O O O O O O O O Hf Hf Hf O O O Zr Zr O O O O Zr O O O Zr Zr O Zr O O Zr O O Zr O O O O O Zr O O Zr Zr O O Zr O O", "tags": "000100001100000111100001011101001111100100100110101111101101001110011110211212212211111222212122211111211222112122121222111211122212112221212112111111111111111111111111111111111111", "positions_angstrom": [[8.595, 2.858, 5.423], [7.49, 2.323, 7.733], [4.572, 2.184, 8.017], [4.99, 4.455, 12.362], [8.938, 7.068, 8.674], [7.246, 3.088, 6.324], [4.482, 1.883, 6.428], [7.182, 4.684, 6.606], [7.469, 3.494, 11.833], [3.129, 1.194, 9.755], [0.291, 10.341, 8.087], [3.583, 8.041, 5.971], [9.866, 8.601, 6.381], [5.073, 6.066, 6.535], [10.054, 2.414, 6.025], [9.906, 4.904, 11.816], [2.004, 5.262, 12.278], [4.028, 2.603, 9.511], [5.303, 2.55, 10.538], [5.875, 2.416, 5.744], [7.478, 7.368, 6.573], [3.532, 6.531, 6.575], [8.811, 2.454, 8.655], [4.47, 7.503, 14.558], [6.568, 6.095, 7.11], [8.838, 3.742, 9.629], [3.416, 4.157, 9.782], [5.865, 3.171, 11.949], [2.935, 6.519, 8.096], [4.289, 4.048, 15.329], [10.207, 0.818, 5.687], [3.209, 9.513, 6.559], [8.118, 7.566, 15.211], [0.61, 9.003, 11.39], [1.768, 9.521, 10.43], [8.677, 0.6, 12.432], [8.976, 1.133, 9.571], [2.65, 5.409, 5.761], [6.499, 6.269, 8.731], [5.995, 9.682, 12.699], [4.184, 0.282, 6.183], [2.167, 3.931, 6.302], [1.09, 5.729, 9.888], [8.343, 9.506, 8.2], [10.048, 2.59, 7.635], [7.608, 6.954, 9.679], [5.634, 2.055, 13.129], [9.527, 10.202, 9.097], [7.842, 5.895, 10.848], [0.786, 3.398, 5.599], [7.129, 6.246, 14.908], [4.209, 1.525, 13.718], [9.774, 9.385, 10.486], [4.256, 9.416, 10.683], [0.759, 5.812, 11.484], [2.064, 4.099, 7.937], [3.118, 10.045, 9.679], [4.205, 1.212, 15.326], [1.741, 9.798, 5.963], [8.496, 4.455, 11.036], [8.673, 8.107, 7.405], [3.147, 9.31, 8.161], [0.572, 7.416, 11.712], [3.909, 8.298, 13.244], [4.458, 9.512, 12.309], [3.262, 2.797, 5.898], [2.335, 5.307, 9.007], [7.145, 8.352, 10.264], [4.899, 8.226, 15.953], [7.783, 2.08, 16.081], [8.666, 8.076, 12.764], [0.245, 10.005, 6.497], [4.543, 2.645, 25.521], [7.413, 4.447, 18.571], [2.29, 4.284, 20.134], [2.102, 2.644, 25.581], [2.602, 9.722, 19.365], [3.251, 4.394, 25.156], [9.751, 7.893, 23.567], [10.029, 8.1, 14.163], [0.663, 6.143, 24.057], [9.792, 9.649, 25.517], [3.207, 7.111, 20.739], [2.894, 7.821, 18.156], [8.904, 7.372, 17.762], [5.844, 6.135, 21.875], [4.161, 2.63, 17.584], [9.791, 2.648, 25.52], [7.35, 2.646, 25.574], [3.25, 0.894, 25.155], [7.031, 0.896, 23.756], [0.791, 6.204, 18.169], [8.497, 4.395, 25.148], [9.631, 4.563, 21.452], [2.102, 9.642, 25.58], [0.664, 2.645, 24.051], [9.754, 0.902, 23.563], [10.59, 1.014, 17.2], [6.773, 10.001, 20.158], [0.833, 8.389, 19.845], [1.017, 1.371, 15.477], [10.911, 9.666, 21.983], [3.25, 7.892, 25.157], [9.36, 9.859, 17.748], [2.752, 5.924, 19.161], [5.913, 6.146, 24.047], [7.027, 4.396, 23.757], [8.498, 7.895, 25.149], [9.967, 1.395, 19.536], [8.073, 2.541, 19.414], [4.503, 0.896, 23.569], [10.843, 6.138, 21.914], [7.351, 6.146, 25.573], [4.544, 9.648, 25.527], [10.035, 7.932, 21.333], [4.502, 7.9, 23.57], [4.836, 7.862, 21.476], [8.5, 0.896, 25.147], [1.779, 0.895, 23.765], [0.666, 9.643, 24.05], [8.752, 6.316, 20.442], [5.152, 4.437, 17.052], [6.53, 9.443, 17.971], [5.913, 2.645, 24.048], [4.906, 5.823, 18.744], [9.975, 4.832, 16.306], [6.518, 5.797, 16.35], [1.777, 4.396, 23.77], [2.104, 6.143, 25.588], [4.546, 6.146, 25.524], [4.522, 9.31, 19.945], [7.352, 9.646, 25.575], [1.329, 10.087, 17.834], [7.799, 1.203, 21.01], [9.748, 4.402, 23.564], [4.5, 4.4, 23.567], [9.792, 6.145, 25.528], [7.753, 3.931, 21.039], [1.779, 7.89, 23.768], [9.676, 0.672, 21.439], [5.912, 9.647, 24.051], [10.759, 8.297, 17.899], [10.648, 2.664, 21.745], [7.029, 7.897, 23.758], [3.96, 10.182, 17.8], [1.494, 5.946, 16.047], [7.736, 9.452, 11.842], [8.785, 2.394, 14.869], [3.649, 0.312, 12.82], [5.809, 6.708, 14.041], [3.22, 6.452, 14.799], [5.298, 0.991, 17.195], [6.318, 7.72, 19.857], [5.97, 9.574, 21.922], [10.588, 2.772, 13.126], [3.42, 4.654, 13.539], [4.891, 8.159, 18.027], [2.965, 5.036, 17.243], [1.315, 2.637, 19.814], [9.959, 3.99, 19.484], [8.024, 5.128, 14.187], [7.989, 9.172, 16.525], [8.635, 9.331, 20.746], [1.376, 2.477, 17.764], [10.059, 1.015, 13.715], [2.241, 0.936, 20.232], [6.476, 2.917, 16.447], [8.779, 2.154, 17.4], [6.472, 1.343, 18.936], [10.706, 6.208, 14.181], [9.889, 4.297, 14.204], [0.732, 7.887, 15.986], [3.038, 2.642, 13.63], [9.29, 5.393, 18.02], [6.777, 5.732, 20.146], [1.596, 4.192, 15.003], [7.122, 0.564, 16.022], [2.651, 2.702, 15.991], [0.528, 9.625, 12.896], [9.444, 9.897, 15.143]]}, "run_times": ["melt and quench of 2 cells with the learned potential PET-MAD, 64 runs (180 atoms): 3,702 to 5,894 s each on 4 vCPUs (AMD EPYC, Intel Xeon).", "r²SCAN relaxation, 128 runs (180 atoms): 91 to 1,520 s each on 16 vCPUs (AMD EPYC, Intel Xeon).", "HSE06 single point, 4 runs (180 atoms): 464 to 622 s each on 16 vCPUs (AMD EPYC)."]}